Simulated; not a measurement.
{"title": "Selective deposition: a molecule's loss from a full layer of CF₃COOH [trifluoroacetic acid] on bare Ru(0001), by H₂ [hydrogen]", "notation": "A star marks what is bound to the surface. Where an atom or a bond is called the face's, it may be the layer's.", "scope": "Only a few sorts of loss were searched, and “the by-product” is whatever leaves the layer. The co-reactant has to react within the layer. Any that splits elsewhere on the metal and diffuses in is left out. No other isomer of what leaves was searched.", "series": [{"series": "Selective deposition: a molecule's loss from a layer of CF₃COOH [trifluoroacetic acid] on each surface, by H₂ [hydrogen]", "what_changes": "the surface"}, {"series": "Selective deposition: a molecule's loss from a layer of each inhibitor on bare Ru(0001), by H₂ [hydrogen]", "what_changes": "the inhibitor"}, {"series": "Selective deposition: a molecule's loss from a layer of CF₃COOH [trifluoroacetic acid] on bare Ru(0001), by each co-reactant", "what_changes": "the co-reactant"}], "method": {"slab": "The slab was cut from the bulk crystal, with 4 atomic layers. The lowest 2 are held at the bulk's places. Its pattern was then repeated in a wider cell. It carries a layer of C₂O₂F₃ from CF₃COOH, held by O–Ru bonds (CF₃COOH → C₂O₂F₃* + ½ H₂), with 10 in the cell, or 6.3 per nm². Learned potentials proposed that packing, and it's full by our own criterion. For each sort of loss up to three molecules were tried, from the half that the potential finds better held (or the nearest pairs, for a disulfide), and the easiest is given. A weaker one may go sooner, and the last ones later. For this record DFT relaxed all but the 50 held atoms of the slab's 170 (Ru₁₀₀C₂₀O₂₀F₃₀), in a periodic cell of 13.49 by 13.49 Å at 120° (1.57 nm²) that is 27.5 Å high.", "dft": "Plane-wave PAW DFT, with a cutoff of 570 eV (around which the plane waves fade out), a 2×2 mesh of k-points shifted from Γ by 0.5 and 0.5 of a step, Gaussian smearing of 0.2 eV and a dipole correction. Each gas is one molecule in a box, at the same cutoff. Structures were converged on r²SCAN+rVV10's own forces, to 0.03 eV/Å unless a doubt says otherwise, by our optimiser, in which a learned potential only chooses the next point. Each energy is then a single point with a search for lower electronic states, magnetic ones included. The values in optB88-vdW, rev-vdW-DF2 and RPBE are such single points on r²SCAN+rVV10's structures, and not those methods' own minima or saddles. RPBE has no dispersion term, so can put a state that dispersion binds, as it does a large adsorbed molecule, far too high.", "search_for_poses": "The bound state is the lowest unreacted one that the searches for reactions met, so only places near the reacting sites were tried.", "search_for_reactions": "The sorts of reaction were chosen by rule, from the molecule's groups and the face's sites. Each was searched with the potential PET-MAD (PET-MAD-S 1.6, learned from r²SCAN without spin), with D3(BJ) added, from many docked starts at a few sites of each kind, by climbing from half-made bonds and by driving them. DFT followed the likeliest paths of the likeliest sorts, going by their tops and by how firmly their products are held. A product is its own path's, and a lower one may lie at another site. A saddle has a negative curvature in DFT, and was followed down on both sides. No barrier was searched for between the gas, the bound state and a path's own start. A lower path, or another reaction altogether, may exist.", "warnings": "The optimiser's points go through the program's interface for dynamics, which can warn of a trajectory's energy whenever the search jumps to an unrelated structure. A real change of electronic state at a given structure shows against its single point, and is then listed as a doubt.", "states": "All of these are r²SCAN+rVV10's, unless a key names another method. An atom's number is its place in the cell, and a bonded neighbour is any atom within about 1.3 times the sum of the covalent radii, which at a saddle can be a mere contact. Energies count from the surface before the step, with any arriving gas far away. An imaginary wavenumber is from DFT's curvature along a direction that the optimiser's model gave, so its size is a lower limit. Where a molecule has no bound empty level, its LUMO is a state of its box. A d band's centre is taken from 10 eV below the Fermi level to 5 eV above. The dipole is the whole cell's, and is positive where its positive end is on top. Lists of vibrations hold the other atoms still, and so can give a smaller imaginary one. Positions are those of the molecule and the atoms that hold it, with the vacuum along +z."}, "known_errors": ["This method's transition states missed our check against measurements: r²SCAN+rVV10 put 18 of 19, mostly of small molecules on silicon and metals, lower against the gas than experiments do, and was off by 0.38 eV on average (76% of their mean size, or 3.7 decades in a rate at 250 °C), and rev-vdW-DF2 by 0.30 eV (59%). A second check judged r²SCAN+rVV10's mean errors by pass marks that we fixed beforehand. Its measurements are mostly of small molecules, and its desorptions mostly of weakly bound ones, near 200 K. The 55 free-energy barriers to desorption from metals were 22% off, mostly too high, which passes, but is no better than guessing one value for all (rev-vdW-DF2 was 30% off, mostly too low, and misses). Without Au and Ag r²SCAN+rVV10's error is 32%, which would miss. The 31 on bare oxides and graphite were 18% off, which passes (rev-vdW-DF2 was 29% off, and misses). The 20 prefactors of desorption were 1.5 decades off, mostly too high, which only just passes, but is no better than guessing one value for all. The 16 free-energy barriers to a first reaction on metals were 26% off, mostly too low, which misses (rev-vdW-DF2 was 26% off, mostly too low, and misses). The 14 free-energy barriers to a layer's decomposition on metals were 51% off, mostly too high, which misses, and is no better than guessing one value for all (rev-vdW-DF2 was 50% off, and misses). The worst was four times too high, in a perfect layer that left its fragments no free site, and 3 more layers gave no value. The 10 chances that a precursor reacts at a collision were 4.2 decades off, too high in 8, which misses, and is no better than guessing one value for all (rev-vdW-DF2 was 4.0 decades off, too high in 8, and misses). About half of those references are our estimates from the dose that saturates a face, whereas the calculation is for its best site. The 12 chances that H₂ or CH₄ reacts at a collision with a metal were 1.6 decades off, too high in 12, which passes (rev-vdW-DF2 was 1.0 decades off, too high in 10, and passes). The 43 full layers' densities were 27% off, which misses. On metals the outcome was right for 42 of 43 molecules that react on heating, and 18 of 27 that leave whole, which misses. Another 5 of its slowest cases hadn't ended. No rate was checked for a precursor of Mo, Ru or Hf, on a native oxide, or for any precursor on a layer.", "Outside the rates, energies are electronic ones, extrapolated to no smearing, with no zero-point, thermal or entropy terms and no spin–orbit coupling. They hold for this slab and coverage, and the slab's size wasn't varied for this case.", "The layer is one small, perfect patch, and its neighbours' rearranging adds noise to every energy. A molecule beside a gap, a step or an earlier loss may go much sooner. One that has made further bonds to the face or to its neighbours, which this layer leaves out, may go much later.", "These are calculated steps on ideal slabs, and no forecast of whether or where a film grows, even where the methods agree. A rule that we built on such steps called 22 of 50 published cases of selective deposition rightly (44%), where always saying “no selectivity” gets 25."], "doubts": ["Some of these results are doubtful; see the notes after them."], "binding": {"value": {"quantity": "adsorption energy, which is negative where it binds. With its sign turned it's the barrier to desorption, if none lies in the way of adsorption"}, "held_by": "2 bonds between its H and the face's Ru", "shortest_distances_Å": {"its H to the face's Ru": 1.78}, "its_most_stretched_bond": "H–H, by 14%", "states": {"the surface alone": {"bonded_neighbours_Å": {"Ru81": "9 Ru at 2.53 to 2.71"}, "bader_charges_e": {"Ru81": 0.05}, "work_function_eV": 6.09, "d_band_centres_from_the_fermi_level_eV": {"Ru81": -1.75}, "dipole_e_Å": -0.88}, "the free molecule": {"bonded_neighbours_Å": {"H171": "H172 0.74", "H172": "H171 0.74"}, "bader_charges_e": {"H171": 0.0, "H172": 0.0}, "homo_lumo_gap_eV": {"r²SCAN+rVV10": 10.91}}, "the bound molecule": {"bonded_neighbours_Å": {"Ru81": "H172 1.78, H171 1.78, 9 Ru at 2.55 to 2.74", "H171": "H172 0.85, Ru81 1.78", "H172": "H171 0.85, Ru81 1.78"}, "bader_charges_e": {"Ru81": 0.06, "H171": 0.02, "H172": 0.02, "sum over the atoms from the gas": 0.04}, "work_function_eV": 6.04, "dipole_e_Å": -0.85}}, "vibrations": {"method": "r²SCAN+rVV10, harmonic, with imaginary wavenumbers written as negative", "moving_atoms": "H2", "zero_point_energy_less_the_reactants_eV": 0.14, "wavenumbers_per_cm": [2971, 1587, 900, 543, 410, 329]}, "positions_Å": "Ru81 10.81 3.06 12.30; H171 11.20 2.80 14.02; H172 10.37 2.98 14.02"}, "reactions": [{"sort": "the group's replacement by the co-reactant", "equation": "C₂F₃O₂* + H₂ → CF₃COOH + H*", "reacting_bonds": {"where_the_path's_search_began": "at a Ru atom bonded to one O and nine Ru, for the first molecule that was tried", "bonds_to_form": ["H172–O159"], "bonds_to_break": ["H171–H172"], "pairs_that_the_search_drew_together": ["H171–Ru82"], "bonds_free_to_break_or_stay": ["O157–Ru78", "O159–Ru82"]}, "outcome": "One saddle was found on the path.", "values": [{"quantity": "barrier, from the bound molecule to the highest saddle"}, {"quantity": "energy of the highest saddle, from the reactants apart", "eV": {"optB88-vdW": 0.5, "rev-vdW-DF2": 0.42, "RPBE": 0.9}}, {"quantity": "reaction energy with all the products on the surface, from the reactants apart", "eV": {"r²SCAN+rVV10": -0.28, "optB88-vdW": -0.08, "rev-vdW-DF2": -0.15, "RPBE": 0.18}, "agreement": "The slab's 3 methods with dispersion agree on the sign, and span 0.20 eV, or 71% of r²SCAN+rVV10's value. RPBE, without dispersion, has the opposite sign to r²SCAN+rVV10."}, {"quantity": "reaction energy with the by-product in the gas, from the reactants apart", "eV": {"r²SCAN+rVV10": 0.51, "optB88-vdW": 0.22, "rev-vdW-DF2": -0.09, "RPBE": -2.33}, "agreement": "The slab's 3 methods with dispersion disagree on the sign, and span 0.60 eV, or 118% of r²SCAN+rVV10's value. RPBE, without dispersion, has the opposite sign to r²SCAN+rVV10."}, {"quantity": "desorption energy of the by-product, which includes the surface's relaxation afterwards, with no barrier searched for"}], "states": [{"state": "the path's start", "is": "a minimum", "energy_eV": -0.63, "lengths_Å": {"H172–O159": 2.42, "H171–H172": 0.85, "H171–Ru82": 3.57, "O157–Ru78": 2.11, "O159–Ru82": 2.08}, "bonded_neighbours_Å": {"Ru78": "O157 2.11, 9 Ru at 2.57 to 2.72", "Ru82": "O159 2.08, 9 Ru at 2.56 to 2.74", "O157": "C158 1.25, Ru78 2.11", "O159": "C158 1.26, Ru82 2.08", "H171": "H172 0.85, Ru81 1.78", "H172": "H171 0.85, Ru81 1.78"}, "bader_charges_e": {"Ru78": 0.23, "Ru82": 0.25, "O157": -1.17, "O159": -1.17, "H171": 0.02, "H172": 0.02, "sum over the atoms from the gas": 0.04}, "work_function_eV": 6.04, "dipole_e_Å": -0.85, "other_bonds_since_the_reactants": "Ru81–H171 and Ru81–H172 formed"}, {"state": "the saddle", "is": "a saddle", "lengths_Å": {"H172–O159": 1.13, "H171–H172": 1.19, "H171–Ru82": 3.05, "O157–Ru78": 2.19, "O159–Ru82": 2.17}, "angles_deg": {"H171–H172–O159": 169, "Ru82–O159–H172": 91}, "imaginary_wavenumber_per_cm": 891, "bonded_neighbours_Å": {"Ru78": "O157 2.19, 9 Ru at 2.58 to 2.72", "Ru82": "O159 2.17, 9 Ru at 2.55 to 2.75", "O157": "C158 1.22, Ru78 2.19", "O159": "H172 1.13, C158 1.32, Ru82 2.17", "H171": "Ru81 1.71", "H172": "O159 1.13"}, "bader_charges_e": {"Ru78": 0.18, "Ru82": 0.17, "O157": -1.17, "O159": -1.18, "H171": -0.3, "H172": 0.54}, "work_function_eV": 5.92, "dipole_e_Å": -0.74, "other_bonds_since_the_reactants": "Ru81–H171 formed"}, {"state": "the path's end", "is": "a minimum", "energy_eV": -0.28, "lengths_Å": {"H172–O159": 0.99, "H171–H172": 3.98, "H171–Ru82": 3.96, "O157–Ru78": 2.22, "O159–Ru82": 2.25}, "bonded_neighbours_Å": {"Ru78": "O157 2.22, 9 Ru at 2.58 to 2.71", "Ru82": "O159 2.25, 9 Ru at 2.56 to 2.72", "O157": "C158 1.21, Ru78 2.22", "O159": "H172 0.99, C158 1.33, Ru82 2.25", "H171": "Ru81 1.80, Ru76 1.82", "H172": "O159 0.99"}, "bader_charges_e": {"Ru78": 0.16, "Ru82": 0.12, "O157": -1.17, "O159": -1.2, "H171": -0.23, "H172": 0.68}, "work_function_eV": 5.71, "dipole_e_Å": -0.55, "other_bonds_since_the_reactants": "Ru76–H171 and Ru81–H171 formed"}, {"state": "the surface after the step", "is": "a minimum", "lengths_Å": {"H171–Ru82": 3.98}, "bonded_neighbours_Å": {"Ru78": "9 Ru at 2.54 to 2.72", "Ru82": "9 Ru at 2.55 to 2.71", "H171": "Ru81 1.81, Ru76 1.81"}, "bader_charges_e": {"Ru78": 0.03, "Ru82": 0.03, "H171": -0.23}, "work_function_eV": 6.11, "dipole_e_Å": -0.88, "other_bonds_since_the_reactants": "Ru76–H171 and Ru81–H171 formed"}, {"state": "the leaving gas", "is": "a molecule of C₂HO₂F₃", "lengths_Å": {"H172–O159": 0.97}, "bonded_neighbours_Å": {"O157": "C158 1.19", "O159": "H172 0.97, C158 1.34", "H172": "O159 0.97"}, "bader_charges_e": {"O157": -1.18, "O159": -1.14, "H172": 0.61}, "homo_lumo_gap_eV": {"r²SCAN+rVV10": 5.75}}], "vibrations_at_its_top": {"method": "r²SCAN+rVV10, harmonic, with imaginary wavenumbers written as negative", "moving_atoms": "C2H2F3O2", "zero_point_energy_less_the_reactants_eV": 0.07, "wavenumbers_per_cm": [1833, 1663, 1351, 1242, 1235, 1176, 1153, 1097, 915, 833, 746, 727, 630, 617, 533, 487, 457, 321, 294, 229, 189, 166, 154, 137, 121, 106, -891]}, "positions_Å": {"the saddle": "Ru78 6.75 0.82 12.33; Ru81 10.78 3.08 12.29; Ru82 8.10 3.12 12.27; O157 6.90 1.19 14.48; C158 7.68 1.95 15.03; O159 8.33 2.91 14.42; C160 7.86 1.93 16.56; F161 7.16 2.93 17.10; F162 7.45 0.78 17.07; F163 9.14 2.12 16.86; H171 10.61 2.89 13.99; H172 9.46 2.89 14.31", "the surface after the step": "Ru76 12.11 0.81 12.27; Ru78 6.73 0.81 12.27; Ru81 10.79 3.07 12.28; Ru82 8.09 3.11 12.27; H171 11.75 2.12 13.48"}}], "notes_on_the_results": {"doubts": ["The layer is crowded, in that its weakest molecule gains 0.7 eV less than a lone one in r²SCAN+rVV10. Any one molecule's loss can relieve that, so a fast loss may only thin the layer."]}, "run_times": ["r²SCAN+rVV10 relaxation, with the learned potential PET-MAD choosing the steps, 5 runs (164 to 172 atoms): 329 to 1,569 s each on 16 vCPUs (AMD EPYC, Intel Xeon).", "r²SCAN+rVV10 single point, with a search for lower electronic states, 5 runs (170 to 172 atoms): 3,053 to 4,857 s each on 16 vCPUs (AMD EPYC, Intel Xeon).", "r²SCAN+rVV10 relaxation of a molecule in the DFT code, with the learned potential PET-MAD choosing the steps, 2 runs (2 to 8 atoms): 11 to 19 s each on 8 vCPUs (AMD EPYC).", "r²SCAN+rVV10 single point of a molecule in the DFT code, with a search for lower electronic states, 2 runs (2 to 8 atoms): 14 to 125 s each on 8 vCPUs (AMD EPYC, Intel Xeon).", "search for the step's paths with the learned potential PET-MAD and D3(BJ) (172 atoms): 3,730 s on 32 vCPUs (Intel Xeon).", "r²SCAN+rVV10 search for saddles and their ends in the DFT code, with the learned potential PET-MAD choosing the steps (172 atoms): 5,803 s on 16 vCPUs (AMD EPYC).", "a run of the DFT code that needed more memory, 3 runs (164 to 172 atoms): 860 to 1,188 s each on 16 vCPUs (AMD EPYC).", "r²SCAN+rVV10 single point, with a search for lower electronic states, 3 runs (164 to 172 atoms): 905 to 2,630 s each on 32 vCPUs (AMD EPYC, Intel Xeon).", "anneals by molecular dynamics, and relaxations with a learned potential, and not DFT (164 atoms): 66 s on one shared H100.", "rev-vdW-DF2 single point of a molecule in the DFT code, with a search for lower electronic states, 2 runs (2 to 8 atoms): 11 to 19 s each on 8 vCPUs (AMD EPYC).", "optB88-vdW single point of a molecule in the DFT code, with a search for lower electronic states, 2 runs (2 to 8 atoms): 9 to 69 s each on 8 vCPUs (AMD EPYC, Intel Xeon).", "RPBE single point of a molecule in the DFT code, with a search for lower electronic states, 2 runs (2 to 8 atoms): 6 to 12 s each on 8 vCPUs (AMD EPYC).", "rev-vdW-DF2 single point, with a search for lower electronic states (170 atoms): 2,041 s on 16 vCPUs (Intel Xeon).", "optB88-vdW single point, with a search for lower electronic states (170 atoms): 1,218 s on 16 vCPUs (AMD EPYC).", "RPBE single point, with a search for lower electronic states (170 atoms): 1,213 s on 16 vCPUs (AMD EPYC).", "rev-vdW-DF2 single points on 4 structures in the DFT code, with a search for lower electronic states (172 atoms): 12,923 s on 16 vCPUs (Intel Xeon).", "optB88-vdW single points on 4 structures in the DFT code, with a search for lower electronic states (172 atoms): 9,991 s on 16 vCPUs (Intel Xeon).", "RPBE single points on 4 structures in the DFT code, with a search for lower electronic states (172 atoms): 7,970 s on 16 vCPUs (Intel Xeon).", "r²SCAN+rVV10 force constants by finite differences in the DFT code, 6 runs (164 to 172 atoms): 779 to 17,178 s each on 16 vCPUs (AMD EPYC, Intel Xeon).", "r²SCAN+rVV10 force constants by finite differences in the DFT code, 2 runs (2 to 8 atoms): 23 to 241 s each on 8 vCPUs (AMD EPYC)."]}